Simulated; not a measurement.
{"formula": "ZrFeCoGe2", "space_group": "I-4m2", "property": "magnetic ground state among collinear orders", "method": {"name": "r²SCAN", "program": "dft", "known_error": "On metals of V to Ni other than oxides and halides in our tests, it told rightly whether a magnet has a net moment or is an antiferromagnet in 82 of 96, made strong magnets' net moments 14% too large on average, and gave moments to 13 of 22 that have no magnetic order. Its competing phases and elements may have used any of our builds. Put on one zero, their energies agreed within 0.13 meV per atom in nine of ten, but about one magnetic run in fifty ended in another state."}, "notes": ["The moments are spins alone, and a site's is that within a sphere whose radius is about 0.4 of its atom's shortest bond.", "r²SCAN puts the magnetic metals Cr, Fe and Co too low in energy beside many of their compounds, so one that has been made can seem unstable, most of all where that element is among its competing phases.", "Plain r²SCAN's moments in the antiferromagnetic metals that we tested were about right where the measured ones are large, but 1 to 2 μB too high where those are about 2 μB or less. Plain r²SCAN also gives moments, small or large, to many metals that have no magnetic order."], "caution": "Some of these results are doubtful; see the notes after them.", "structure": {"cell": {"a": 3.764, "c": 10.661}, "sites": [["Zr", "2a", 0, 0, 0], ["Fe", "2c", 0, 0.5, 0.25], ["Co", "2d", 0, 0.5, 0.75], ["Ge", "4e", 0, 0, 0.3873]], "relaxed_in": "r²SCAN", "starting_structure": "a calculated one from the Alexandria database"}, "values": {"magnetic_order": "antiferromagnetic", "kind_of_order_is_decided_in_this_method": true, "net_moment_μB_per_formula_unit": 0.0, "site_moments_μB": {"Fe": [2.75, -2.75], "Co": [1.51, -1.51]}, "list_of_orders": [{"order": "the ground state's order (spins opposed in none of the Co–Fe pairs at 2.67 Å, none of the Fe–Fe pairs at 3.77 Å and all of the Co–Fe pairs at 5.30 Å)", "energy_meV_per_magnetic_atom": -16.1}, {"order": "parallel spins", "energy_meV_per_magnetic_atom": 0}, {"order": "spins opposed in half of the Co–Fe pairs at 2.67 Å, all of the Fe–Fe pairs at 3.77 Å and half of the Co–Fe pairs at 5.30 Å (1.2 μB on Co)", "energy_meV_per_magnetic_atom": 36}, {"order": "spins opposed in all of the Co–Fe pairs at 2.67 Å, none of the Fe–Fe pairs at 3.77 Å and none of the Co–Fe pairs at 5.30 Å (0.9 μB on Co)", "energy_meV_per_magnetic_atom": 41}]}, "ground_state": {"method": "r²SCAN", "program": "dft", "energy_above_hull_meV_per_atom": 124}, "notes_on_the_results": {"notes": ["By their coarse meshes of k-points, the list's energies can be several meV off.", "Spins are parallel out to 3.76 Å, and opposed in all of the Co–Fe pairs at 5.33 Å and in none at 5.95 Å. The spins form alternating (001) layers, 5.3 Å apart.", "This is the lowest state found from 15 collinear starts. The list's distances and energies, per Fe or Co atom, are from rougher runs with fewer k-points, on the structure relaxed from parallel spins. With the two compared states relaxed and with the full k-points, this state lies 15.9 meV per Fe or Co atom below parallel spins. The list leaves out further states, from +39 up."]}}